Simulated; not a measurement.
{"material": "amorphous Mg₀.₈B₀.₂O₀.₈N₀.₂ on Ge", "family": "amorphous insulators on silicon, germanium and other cubic channels", "design": {"channel": "Ge", "host": "Mg", "guest": "B", "share": 0.2, "nitrogen": 0.2}, "what": "one cell of amorphous Mg₀.₈B₀.₂O₀.₈N₀.₂", "formula": "Mg56B14N14O56", "method": "Quenched from the melt with the learned potential PET-MAD, which also gave the vibrations, and relaxed with its cell in r²SCAN (our DFT code). The gap with vibrations is from one snapshot, so its difference from the gap at rest is noisy. A gap is at Γ. It passes over one filled level for every 20 anions, and up to as many empty ones that are spread over fewer than ten atoms. The optical permittivity is from r²SCAN in VASP.", "check_against_measurements": {"summary": "This method failed its check, against internal photoemission from one group on 12 channels and photoemission from seven groups on silicon. Between channels, a change in the insulator's conduction edge over the channel's valence edge was 0.68 eV off (root mean square), where 0.5 was allowed and predicting no change gives 0.70. A change of insulator was 0.69 eV off for electrons, against 0.64, and 0.87 for holes, against 0.92. Without silica, both were about twice as far off as predicting no change. Against internal photoemission, the conduction edges of insulators other than silica lay 0.5 eV too low on silicon, on average, and 0.5 eV too high on germanium. Barriers for holes were 0.7 eV too high on average, and Al₂O₃'s and HfO₂'s on silicon 0.9 to 2.3 eV too high. Nine of the alloy channels weren't compared, SiGe among them. The channel's gap, which the barrier for electrons subtracts, is unchecked, as are the density, the permittivity and the bonds.", "properties": {}}, "caveats": ["By our own rule, a cell is partly crystallised if its cations' strongest Bragg peak is over half a perfect crystal's. Glassy ones have 0.15 to 0.4 of it, and some lie between.", "The hybrid's gaps of these glasses can miss those of real films by about 2 eV either way. Silica's is 9.9 eV against a measured 8.9 (Afanas'ev and Stesmans, 2000)."], "quench_ps": 14.4, "partly_crystallised": false, "density_g_cm3": 2.611, "optical_permittivity_zz": 2.886, "gap_ev": {"r2scan": 2.884, "hse06": 3.786, "dielectric_dependent_pbe0": 5.34, "dielectric_dependent_pbe0_with_vibrations": 5.152}, "cations": {"B": {"anions_around": 2.714, "median_bond_angstrom": 1.381}, "Mg": {"anions_around": 4.464, "median_bond_angstrom": 2.033}}, "largest_force_left_ev_angstrom": 0.042, "structure_from_learned_potential": {"lattice_angstrom": [[11.868, 0.0, 0.0], [0.0, 11.868, 0.0], [0.0, 0.0, 11.868]], "sites_fractional": [["O", 0.6999, 0.03, 0.0534], ["Mg", 0.2227, 0.1884, 0.4658], ["Mg", 0.7094, 0.371, 0.5012], ["B", 0.6082, 0.1697, 0.8115], ["Mg", 0.4824, 0.8422, 0.9773], ["Mg", 0.465, 0.8334, 0.7255], ["B", 0.4468, 0.5109, 0.161], ["Mg", 0.4274, 0.854, 0.2622], ["O", 0.791, 0.4841, 0.2384], ["O", 0.6815, 0.6405, 0.6835], ["O", 0.1155, 0.0892, 0.3804], ["O", 0.0445, 0.2742, 0.9595], ["O", 0.2894, 0.1741, 0.7796], ["O", 0.2383, 0.4131, 0.1073], ["Mg", 0.351, 0.039, 0.8609], ["Mg", 0.6894, 0.9557, 0.907], ["Mg", 0.9069, 0.5377, 0.9272], ["Mg", 0.2676, 0.2705, 0.1893], ["O", 0.0377, 0.8661, 0.4407], ["O", 0.3733, 0.8311, 0.1062], ["Mg", 0.0072, 0.1511, 0.274], ["B", 0.2968, 0.2777, 0.8378], ["O", 0.7967, 0.9319, 0.3061], ["O", 0.1615, 0.666, 0.7648], ["Mg", 0.0523, 0.7454, 0.1408], ["B", 0.4021, 0.6093, 0.8421], ["N", 0.0873, 0.188, 0.5943], ["O", 0.9067, 0.5137, 0.7538], ["O", 0.953, 0.6534, 0.5236], ["Mg", 0.4599, 0.4042, 0.514], ["Mg", 0.3255, 0.91, 0.5433], ["B", 0.396, 0.1162, 0.2172], ["O", 0.3342, 0.9313, 0.7346], ["O", 0.6793, 0.678, 0.195], ["Mg", 0.5523, 0.0119, 0.1173], ["O", 0.1075, 0.8409, 0.8948], ["Mg", 0.7937, 0.6887, 0.5633], ["O", 0.8859, 0.2129, 0.3645], ["O", 0.7292, 0.504, 0.9304], ["O", 0.1784, 0.6555, 0.1039], ["N", 0.9101, 0.6914, 0.0366], ["Mg", 0.5235, 0.581, 0.6583], ["O", 0.632, 0.1685, 0.4034], ["O", 0.3993, 0.556, 0.5406], ["Mg", 0.2771, 0.9573, 0.0834], ["Mg", 0.0847, 0.4064, 0.051], ["O", 0.8691, 0.4059, 0.494], ["O", 0.478, 0.5191, 0.8396], ["B", 0.5206, 0.8282, 0.4659], ["Mg", 0.0396, 0.0207, 0.5151], ["N", 0.963, 0.0494, 0.1352], ["Mg", 0.8433, 0.633, 0.1857], ["Mg", 0.3281, 0.4466, 0.9762], ["Mg", 0.5829, 0.5566, 0.9719], ["O", 0.4076, 0.6799, 0.7529], ["O", 0.4618, 0.0235, 0.2548], ["O", 0.6638, 0.2827, 0.1302], ["Mg", 0.8945, 0.3845, 0.3263], ["Mg", 0.1893, 0.4569, 0.4513], ["Mg", 0.9611, 0.5025, 0.5941], ["O", 0.4545, 0.006, 0.9836], ["B", 0.9333, 0.3015, 0.9759], ["Mg", 0.6719, 0.565, 0.3294], ["Mg", 0.3815, 0.6344, 0.3953], ["O", 0.6836, 0.0827, 0.8057], ["B", 0.8645, 0.7697, 0.9715], ["O", 0.5902, 0.8518, 0.1695], ["O", 0.0732, 0.5228, 0.9339], ["O", 0.5607, 0.7066, 0.0334], ["B", 0.1195, 0.9537, 0.9079], ["N", 0.4379, 0.2255, 0.2044], ["O", 0.9642, 0.7025, 0.2706], ["Mg", 0.7758, 0.0839, 0.3909], ["Mg", 0.2036, 0.9839, 0.3021], ["O", 0.3016, 0.8729, 0.3703], ["Mg", 0.2105, 0.5399, 0.2211], ["B", 0.1122, 0.3508, 0.2892], ["O", 0.9072, 0.399, 0.0333], ["Mg", 0.7416, 0.5001, 0.7582], ["O", 0.3314, 0.3029, 0.5567], ["B", 0.6101, 0.7427, 0.1307], ["O", 0.2169, 0.7755, 0.5729], ["N", 0.5929, 0.4098, 0.6554], ["O", 0.7321, 0.2612, 0.6244], ["Mg", 0.8978, 0.8104, 0.3738], ["O", 0.0324, 0.0233, 0.8666], ["N", 0.1269, 0.9015, 0.167], ["O", 0.5976, 0.2369, 0.9058], ["O", 0.0852, 0.2768, 0.2024], ["Mg", 0.6693, 0.8213, 0.3247], ["Mg", 0.1854, 0.3257, 0.6506], ["Mg", 0.1782, 0.7776, 0.4116], ["O", 0.2046, 0.6172, 0.3798], ["N", 0.8389, 0.0359, 0.55], ["O", 0.2119, 0.0089, 0.9455], ["Mg", 0.7503, 0.4168, 0.09], ["Mg", 0.9554, 0.8901, 0.7916], ["Mg", 0.0234, 0.6005, 0.3821], ["O", 0.0735, 0.9298, 0.6722], ["N", 0.3916, 0.5776, 0.2322], ["Mg", 0.9905, 0.1225, 0.985], ["Mg", 0.5053, 0.0654, 0.4135], ["Mg", 0.5061, 0.2863, 0.0578], ["Mg", 0.7211, 0.7723, 0.7739], ["O", 0.364, 0.0721, 0.5067], ["O", 0.4688, 0.8171, 0.5662], ["Mg", 0.5049, 0.356, 0.8077], ["Mg", 0.5893, 0.2814, 0.2846], ["Mg", 0.9369, 0.2483, 0.5268], ["Mg", 0.1547, 0.6647, 0.9327], ["O", 0.3833, 0.2949, 0.9156], ["O", 0.583, 0.8477, 0.8363], ["Mg", 0.8137, 0.9718, 0.1512], ["O", 0.234, 0.3681, 0.8104], ["Mg", 0.2478, 0.616, 0.6262], ["N", 0.4922, 0.4563, 0.0743], ["Mg", 0.3925, 0.1711, 0.6351], ["Mg", 0.3379, 0.6781, 0.0966], ["O", 0.7478, 0.7019, 0.4085], ["B", 0.0442, 0.9729, 0.15], ["Mg", 0.7169, 0.1855, 0.0124], ["Mg", 0.708, 0.1026, 0.6398], ["N", 0.0561, 0.4513, 0.3133], ["O", 0.5059, 0.7503, 0.3785], ["Mg", 0.091, 0.5125, 0.7732], ["O", 0.8578, 0.2187, 0.9509], ["N", 0.131, 0.4793, 0.6061], ["B", 0.6256, 0.2946, 0.6611], ["O", 0.2834, 0.0888, 0.1923], ["Mg", 0.1141, 0.0897, 0.7273], ["N", 0.8233, 0.846, 0.8995], ["B", 0.8378, 0.9342, 0.5982], ["O", 0.5925, 0.4228, 0.3946], ["O", 0.5847, 0.9204, 0.4383], ["N", 0.5501, 0.2039, 0.7073], ["Mg", 0.0361, 0.7844, 0.5859], ["O", 0.2147, 0.3229, 0.3475], ["N", 0.8416, 0.8361, 0.6537], ["O", 0.3333, 0.6185, 0.9349], ["Mg", 0.2013, 0.8249, 0.7364]]}, "structure_after_r2scan": {"lattice_angstrom": [[11.482, -0.117, 0.029], [-0.117, 11.972, 0.001], [0.029, 0.001, 12.049]], "sites_fractional": [["O", 0.6971, 0.0205, 0.0508], ["Mg", 0.2218, 0.1925, 0.4637], ["Mg", 0.7303, 0.3111, 0.463], ["B", 0.6017, 0.1783, 0.8192], ["Mg", 0.4672, 0.8256, 0.9577], ["Mg", 0.4675, 0.8121, 0.7194], ["B", 0.4806, 0.5095, 0.1549], ["Mg", 0.4309, 0.8664, 0.271], ["O", 0.7945, 0.4825, 0.24], ["O", 0.6804, 0.6421, 0.6583], ["O", 0.1028, 0.0959, 0.3865], ["O", 0.0323, 0.2897, 0.9883], ["O", 0.2899, 0.1566, 0.78], ["O", 0.2352, 0.4079, 0.1051], ["Mg", 0.3619, 0.0265, 0.8573], ["Mg", 0.6692, 0.9488, 0.9034], ["Mg", 0.8938, 0.545, 0.9138], ["Mg", 0.2558, 0.2661, 0.1857], ["O", 0.0518, 0.873, 0.4391], ["O", 0.3813, 0.8489, 0.1152], ["Mg", 0.9926, 0.1492, 0.2791], ["B", 0.2898, 0.2569, 0.8403], ["O", 0.8059, 0.9313, 0.3138], ["O", 0.1541, 0.6695, 0.7735], ["Mg", 0.0607, 0.7448, 0.1431], ["B", 0.3909, 0.6206, 0.8432], ["N", 0.0924, 0.1887, 0.5968], ["O", 0.9105, 0.5128, 0.7446], ["O", 0.9663, 0.6565, 0.5131], ["Mg", 0.48, 0.393, 0.5115], ["Mg", 0.3254, 0.9117, 0.5531], ["B", 0.3921, 0.1188, 0.2203], ["O", 0.3431, 0.9194, 0.7346], ["O", 0.6909, 0.6774, 0.1919], ["Mg", 0.5417, 0.9882, 0.1077], ["O", 0.1055, 0.8504, 0.8936], ["Mg", 0.8002, 0.6956, 0.5585], ["O", 0.8703, 0.2156, 0.3746], ["O", 0.7211, 0.5766, 0.8791], ["O", 0.1918, 0.6597, 0.0994], ["N", 0.9297, 0.6869, 0.0257], ["Mg", 0.5235, 0.5816, 0.6298], ["O", 0.6306, 0.17, 0.4123], ["O", 0.4055, 0.539, 0.5113], ["Mg", 0.2605, 0.9543, 0.0997], ["Mg", 0.0621, 0.4208, 0.0834], ["O", 0.886, 0.4046, 0.4836], ["O", 0.4207, 0.5151, 0.8809], ["B", 0.519, 0.8246, 0.4626], ["Mg", 0.0366, 0.0255, 0.5246], ["N", 0.9528, 0.0567, 0.1355], ["Mg", 0.8526, 0.626, 0.1757], ["Mg", 0.2533, 0.4293, 0.9482], ["Mg", 0.5824, 0.5722, 0.9679], ["O", 0.4061, 0.6495, 0.7327], ["O", 0.4701, 0.0333, 0.2524], ["O", 0.6664, 0.2578, 0.1395], ["Mg", 0.9009, 0.3888, 0.3189], ["Mg", 0.2445, 0.4614, 0.4729], ["Mg", 0.9698, 0.5075, 0.5851], ["O", 0.4846, 0.9885, 0.9561], ["B", 0.9164, 0.3116, 0.9774], ["Mg", 0.6848, 0.5595, 0.3371], ["Mg", 0.3945, 0.6237, 0.3741], ["O", 0.6782, 0.0905, 0.8168], ["B", 0.8746, 0.7672, 0.9686], ["O", 0.6035, 0.8513, 0.1818], ["O", 0.0947, 0.5112, 0.9339], ["O", 0.5538, 0.7126, 0.0459], ["B", 0.124, 0.9616, 0.9118], ["N", 0.4262, 0.2309, 0.2064], ["O", 0.9694, 0.6989, 0.2677], ["Mg", 0.7686, 0.0691, 0.4044], ["Mg", 0.178, 0.9726, 0.3212], ["O", 0.303, 0.8797, 0.3779], ["Mg", 0.2241, 0.5378, 0.2113], ["B", 0.1115, 0.3616, 0.2862], ["O", 0.8728, 0.4125, 0.0168], ["Mg", 0.7362, 0.504, 0.7304], ["O", 0.3347, 0.3047, 0.5521], ["B", 0.6163, 0.7448, 0.1374], ["O", 0.2162, 0.7746, 0.5816], ["N", 0.5753, 0.4187, 0.6739], ["O", 0.7255, 0.2782, 0.6235], ["Mg", 0.9098, 0.8063, 0.3702], ["O", 0.0393, 0.0351, 0.8718], ["N", 0.1103, 0.9031, 0.1744], ["O", 0.5905, 0.247, 0.911], ["O", 0.0812, 0.2711, 0.2181], ["Mg", 0.675, 0.8173, 0.3282], ["Mg", 0.1842, 0.3275, 0.6478], ["Mg", 0.1901, 0.7687, 0.4229], ["O", 0.2175, 0.6147, 0.3732], ["N", 0.8303, 0.0337, 0.5634], ["O", 0.2234, 0.0066, 0.9543], ["Mg", 0.7252, 0.4065, 0.1143], ["Mg", 0.955, 0.8961, 0.7962], ["Mg", 0.0369, 0.5942, 0.371], ["O", 0.0803, 0.9383, 0.6749], ["N", 0.4082, 0.572, 0.2142], ["Mg", 0.9831, 0.133, 0.9876], ["Mg", 0.4999, 0.0636, 0.4158], ["Mg", 0.4992, 0.2896, 0.0613], ["Mg", 0.7206, 0.7325, 0.7962], ["O", 0.3608, 0.0729, 0.5126], ["O", 0.47, 0.8087, 0.5625], ["Mg", 0.4864, 0.3651, 0.8193], ["Mg", 0.5824, 0.2691, 0.2826], ["Mg", 0.9581, 0.2576, 0.519], ["Mg", 0.1427, 0.6733, 0.9378], ["O", 0.366, 0.2829, 0.9247], ["O", 0.5828, 0.8203, 0.8312], ["Mg", 0.8011, 0.9685, 0.1576], ["O", 0.2213, 0.3417, 0.806], ["Mg", 0.2472, 0.624, 0.64], ["N", 0.5531, 0.4556, 0.0868], ["Mg", 0.3916, 0.1734, 0.6357], ["Mg", 0.3577, 0.6891, 0.0936], ["O", 0.7543, 0.7019, 0.4073], ["B", 0.0307, 0.9775, 0.152], ["Mg", 0.7089, 0.1739, 0.0099], ["Mg", 0.7135, 0.1189, 0.6577], ["N", 0.0542, 0.4634, 0.2663], ["O", 0.5068, 0.7483, 0.3752], ["Mg", 0.085, 0.5159, 0.771], ["O", 0.8489, 0.224, 0.9422], ["N", 0.1433, 0.4837, 0.6088], ["B", 0.6173, 0.3081, 0.6677], ["O", 0.2764, 0.0828, 0.203], ["Mg", 0.1212, 0.0941, 0.7292], ["N", 0.8233, 0.842, 0.9041], ["B", 0.8369, 0.9307, 0.6071], ["O", 0.6079, 0.4067, 0.3947], ["O", 0.5797, 0.9204, 0.4324], ["N", 0.5464, 0.211, 0.7149], ["Mg", 0.035, 0.7934, 0.5856], ["O", 0.2052, 0.3425, 0.3579], ["N", 0.8574, 0.8318, 0.6537], ["O", 0.3553, 0.6984, 0.9199], ["Mg", 0.1986, 0.8274, 0.7436]]}, "run_times": ["r²SCAN and HSE06 on the channel's crystal in our DFT code (8 atoms): 44 s on 16 vCPUs (Intel Xeon).", "melt, quench and vibrations of the glass with PET-MAD, 6 runs (140 atoms): 2,367 to 2,577 s each on 4 vCPUs (AMD EPYC).", "r²SCAN relaxation of the glass in our DFT code, 6 runs (140 atoms): 240 to 1,076 s each on 16 vCPUs (Intel Xeon).", "levels of the glass in our DFT code, once with HSE06 and twice with dielectric-dependent PBE0, 6 runs (140 atoms): 317 to 1,332 s each on 16 vCPUs (AMD EPYC, Intel Xeon).", "melt and quench of the insulator on the channel with PET-MAD, 10 runs (272 atoms): 751 to 1,370 s each on 16 vCPUs (AMD EPYC, Intel Xeon).", "r²SCAN relaxation of the stack in our DFT code, 10 runs (272 atoms): 506 to 1,845 s each on 16 vCPUs (AMD EPYC, Intel Xeon)."]}